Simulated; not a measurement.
{"material": "amorphous Zr₀.₇Y₀.₃O₁.₈₅ on 4H-SiC", "family": "amorphous insulators on GaN and silicon carbide", "design": {"channel": "4H-SiC", "host": "Zr", "guest": "Y", "share": 0.3, "nitrogen": 0}, "what": "one cell of amorphous Zr₀.₇Y₀.₃O₁.₈₅", "formula": "Y10Zr24O63", "method": "Quenched from the melt with the learned potential PET-MAD, which also gave the vibrations, and relaxed with its cell in r²SCAN (our DFT code). The gap with vibrations is from one snapshot, so its difference from the gap at rest is noisy. A gap is at Γ. It passes over one filled level for every 20 anions, and up to as many empty ones that are spread over fewer than ten atoms. The optical permittivity is from r²SCAN in VASP.", "check_against_measurements": {"summary": "Barriers for holes were compared with 18 photoemission values from three groups, mostly of simple oxides on GaN. A change of insulator within one group's values was 0.63 eV off, against 1.03 eV for predicting no change, but among the metal oxides alone it was hardly better than predicting no change. Barriers for electrons failed the same check (1.6 eV off, no better than no change), and oxynitrides, the interface's own dipole and the other properties are unchecked.", "properties": {"barrier for holes": {"bar": "missed, with an error in a change of 0.63 eV, where 0.5 was allowed and predicting no change gives 1.03", "least_change_taken_as_resolved": "0.65 eV"}}, "failed": {"barrier for electrons": "an error in a change of 1.63 eV, against a bar of 0.50 and 1.60 for predicting no change"}}, "caveats": ["The hybrid's gaps of these glasses can miss those of real films by about 2 eV either way. Silica's is 9.9 eV against a measured 8.9 (Afanas'ev and Stesmans, 2000), and MgO's barriers on GaN are 2.3 eV for holes and 0.1 for electrons, against a measured 1.2 and 2.8 (Supardan and colleagues, 2019)."], "caution": "Some of these results are doubtful; see the notes after them.", "quench_ps": 13.8, "partly_crystallised": false, "density_g_cm3": 5.105, "optical_permittivity_zz": 4.17, "gap_ev": {"r2scan": 4.507, "hse06": 5.586, "dielectric_dependent_pbe0": 6.255, "dielectric_dependent_pbe0_with_vibrations": 6.029}, "cations": {"Y": {"anions_around": 6.4, "median_bond_angstrom": 2.292}, "Zr": {"anions_around": 6.542, "median_bond_angstrom": 2.126}}, "largest_force_left_ev_angstrom": 0.04, "structure_from_learned_potential": {"lattice_angstrom": [[11.031, 0.0, 0.0], [0.0, 11.031, 0.0], [0.0, 0.0, 11.031]], "sites_fractional": [["O", 0.861, 0.7261, 0.106], ["Zr", 0.1388, 0.0485, 0.6167], ["O", 0.2474, 0.3652, 0.6179], ["O", 0.6225, 0.8081, 0.0251], ["Zr", 0.5312, 0.6591, 0.0948], ["Zr", 0.1978, 0.7458, 0.5081], ["O", 0.0751, 0.1299, 0.1611], ["Zr", 0.3517, 0.6122, 0.8089], ["O", 0.9201, 0.9066, 0.2669], ["O", 0.9311, 0.1254, 0.3486], ["Y", 0.8762, 0.2373, 0.5262], ["O", 0.7121, 0.894, 0.3559], ["O", 0.5734, 0.3591, 0.9375], ["O", 0.7252, 0.6086, 0.5688], ["O", 0.3731, 0.7421, 0.1606], ["Y", 0.2025, 0.8044, 0.9819], ["Zr", 0.3434, 0.1853, 0.4284], ["Zr", 0.8696, 0.9524, 0.4519], ["O", 0.9722, 0.1677, 0.9627], ["Zr", 0.5452, 0.3813, 0.3114], ["O", 0.5795, 0.0996, 0.9306], ["O", 0.8229, 0.9873, 0.0529], ["O", 0.1686, 0.6341, 0.8585], ["Y", 0.4832, 0.9334, 0.9373], ["O", 0.46, 0.0179, 0.4368], ["O", 0.7216, 0.4233, 0.2909], ["O", 0.0443, 0.3817, 0.8432], ["O", 0.2925, 0.4282, 0.8518], ["O", 0.333, 0.2232, 0.9435], ["Zr", 0.7976, 0.6383, 0.915], ["O", 0.5378, 0.9457, 0.2075], ["O", 0.2507, 0.4285, 0.1174], ["Y", 0.5789, 0.6756, 0.4318], ["O", 0.8977, 0.6257, 0.3216], ["O", 0.8155, 0.4827, 0.8153], ["O", 0.501, 0.2812, 0.1512], ["O", 0.3473, 0.3693, 0.3848], ["O", 0.4904, 0.0009, 0.7405], ["O", 0.0644, 0.9175, 0.466], ["Zr", 0.7179, 0.7951, 0.6891], ["Zr", 0.6336, 0.1426, 0.7455], ["Y", 0.1009, 0.4907, 0.6863], ["Y", 0.1693, 0.1063, 0.9814], ["O", 0.0797, 0.9376, 0.9176], ["O", 0.2611, 0.613, 0.6311], ["O", 0.1508, 0.1524, 0.4616], ["Zr", 0.3192, 0.2579, 0.7581], ["O", 0.9559, 0.0789, 0.624], ["Zr", 0.885, 0.3343, 0.9144], ["Zr", 0.4029, 0.3809, 0.0172], ["O", 0.9478, 0.4347, 0.5511], ["O", 0.3123, 0.8528, 0.4084], ["O", 0.6553, 0.6619, 0.8017], ["O", 0.9199, 0.499, 0.0354], ["O", 0.6579, 0.686, 0.2422], ["O", 0.3662, 0.6302, 0.4279], ["O", 0.1261, 0.6605, 0.1096], ["Zr", 0.3588, 0.9168, 0.2383], ["Y", 0.8941, 0.9952, 0.8645], ["O", 0.683, 0.5589, 0.0423], ["O", 0.4307, 0.5667, 0.9727], ["O", 0.0391, 0.6629, 0.5936], ["Y", 0.1215, 0.4964, 0.9893], ["O", 0.7268, 0.2787, 0.6424], ["O", 0.7408, 0.0833, 0.4888], ["O", 0.1284, 0.6661, 0.3568], ["O", 0.3183, 0.9645, 0.0446], ["Y", 0.2806, 0.579, 0.2469], ["Zr", 0.373, 0.4837, 0.5383], ["O", 0.8421, 0.8032, 0.5512], ["O", 0.7284, 0.9738, 0.7376], ["O", 0.4945, 0.2629, 0.7125], ["O", 0.288, 0.0885, 0.2824], ["O", 0.532, 0.2234, 0.3997], ["Zr", 0.897, 0.6055, 0.5043], ["O", 0.1737, 0.1371, 0.7745], ["Zr", 0.618, 0.0614, 0.3522], ["O", 0.7655, 0.2026, 0.8636], ["Zr", 0.4154, 0.9354, 0.5932], ["O", 0.3269, 0.1159, 0.5995], ["O", 0.5504, 0.479, 0.4737], ["O", 0.814, 0.2937, 0.0861], ["O", 0.8553, 0.7866, 0.8258], ["Zr", 0.6388, 0.2264, 0.0388], ["Zr", 0.7994, 0.5423, 0.1819], ["Zr", 0.0219, 0.7516, 0.2293], ["Zr", 0.1041, 0.0399, 0.3156], ["O", 0.1561, 0.8843, 0.2113], ["Y", 0.6497, 0.4574, 0.6971], ["O", 0.7062, 0.1274, 0.2067], ["O", 0.4728, 0.5195, 0.2094], ["O", 0.4663, 0.5265, 0.6928], ["O", 0.2395, 0.8867, 0.6369], ["Zr", 0.8913, 0.1334, 0.1454], ["O", 0.5528, 0.8058, 0.5821], ["Zr", 0.7367, 0.8608, 0.1701], ["O", 0.3705, 0.7841, 0.8654]]}, "structure_after_r2scan": {"lattice_angstrom": [[11.446, 0.478, -0.19], [0.478, 10.7, -0.159], [-0.19, -0.159, 10.879]], "sites_fractional": [["O", 0.8293, 0.7406, 0.0933], ["Zr", 0.1253, 0.0418, 0.6326], ["O", 0.2649, 0.3417, 0.5981], ["O", 0.6059, 0.788, 0.0062], ["Zr", 0.5266, 0.6529, 0.096], ["Zr", 0.2129, 0.7318, 0.5205], ["O", 0.0698, 0.1386, 0.1678], ["Zr", 0.3589, 0.5902, 0.8252], ["O", 0.9415, 0.9389, 0.2567], ["O", 0.9187, 0.1463, 0.3515], ["Y", 0.8963, 0.2448, 0.5329], ["O", 0.7368, 0.8967, 0.3337], ["O", 0.5305, 0.2485, 0.865], ["O", 0.7362, 0.634, 0.5458], ["O", 0.3663, 0.7317, 0.1687], ["Y", 0.1974, 0.8007, 0.9827], ["Zr", 0.36, 0.2051, 0.4469], ["Zr", 0.8726, 0.9593, 0.4386], ["O", 0.9655, 0.1746, 0.9585], ["Zr", 0.5847, 0.3808, 0.3029], ["O", 0.601, 0.0224, 0.0117], ["O", 0.8252, 0.9985, 0.0371], ["O", 0.1822, 0.6162, 0.8706], ["Y", 0.449, 0.9509, 0.9341], ["O", 0.4768, 0.0395, 0.467], ["O", 0.7451, 0.4416, 0.3063], ["O", 0.0304, 0.3937, 0.8493], ["O", 0.3042, 0.3942, 0.8371], ["O", 0.3393, 0.1733, 0.9481], ["Zr", 0.7574, 0.6715, 0.9172], ["O", 0.5224, 0.9357, 0.2276], ["O", 0.2605, 0.4151, 0.109], ["Y", 0.5665, 0.6716, 0.4153], ["O", 0.917, 0.6458, 0.3214], ["O", 0.7982, 0.4993, 0.8309], ["O", 0.5375, 0.3086, 0.1197], ["O", 0.3476, 0.3863, 0.3811], ["O", 0.4487, 0.0293, 0.7506], ["O", 0.0678, 0.9178, 0.4661], ["Zr", 0.718, 0.8164, 0.6678], ["Zr", 0.6325, 0.1801, 0.7122], ["Y", 0.1203, 0.4696, 0.6886], ["Y", 0.1551, 0.1127, 0.9777], ["O", 0.0826, 0.944, 0.8953], ["O", 0.2735, 0.5894, 0.6479], ["O", 0.0933, 0.1682, 0.4976], ["Zr", 0.3427, 0.2127, 0.7473], ["O", 0.9476, 0.0758, 0.6533], ["Zr", 0.8772, 0.3473, 0.9288], ["Zr", 0.3937, 0.3424, 0.0036], ["O", 0.9502, 0.4423, 0.5633], ["O", 0.3284, 0.8566, 0.4235], ["O", 0.6438, 0.6932, 0.7738], ["O", 0.9259, 0.4789, 0.0669], ["O", 0.6509, 0.6958, 0.2367], ["O", 0.3708, 0.6268, 0.454], ["O", 0.1034, 0.6773, 0.0995], ["Zr", 0.3452, 0.9154, 0.2443], ["Y", 0.8898, 0.0081, 0.8454], ["O", 0.6829, 0.5475, 0.0436], ["O", 0.4438, 0.5265, 0.9844], ["O", 0.0625, 0.654, 0.5874], ["Y", 0.108, 0.4965, 0.0018], ["O", 0.7314, 0.3001, 0.6374], ["O", 0.7422, 0.0902, 0.4889], ["O", 0.1517, 0.6663, 0.3535], ["O", 0.2978, 0.9623, 0.0565], ["Y", 0.3007, 0.5554, 0.2651], ["Zr", 0.3956, 0.4641, 0.5566], ["O", 0.8607, 0.8176, 0.554], ["O", 0.7039, 0.9997, 0.7233], ["O", 0.4747, 0.2559, 0.616], ["O", 0.2767, 0.098, 0.3168], ["O", 0.5252, 0.2249, 0.3604], ["Zr", 0.9115, 0.6197, 0.5034], ["O", 0.1768, 0.1535, 0.7744], ["Zr", 0.6149, 0.0519, 0.3587], ["O", 0.7546, 0.2071, 0.8613], ["Zr", 0.4058, 0.9321, 0.5874], ["O", 0.2954, 0.0977, 0.5834], ["O", 0.5657, 0.4721, 0.4786], ["O", 0.7964, 0.2831, 0.0891], ["O", 0.8371, 0.8, 0.8211], ["Zr", 0.6525, 0.1914, 0.0193], ["Zr", 0.8001, 0.5649, 0.1877], ["Zr", 0.0359, 0.7675, 0.2417], ["Zr", 0.0997, 0.0606, 0.3334], ["O", 0.163, 0.8914, 0.2284], ["Y", 0.6721, 0.4984, 0.6702], ["O", 0.7034, 0.107, 0.2065], ["O", 0.4952, 0.5367, 0.2463], ["O", 0.4879, 0.5115, 0.714], ["O", 0.2442, 0.8729, 0.6483], ["Zr", 0.8921, 0.1269, 0.1534], ["O", 0.5583, 0.819, 0.5651], ["Zr", 0.7046, 0.8945, 0.1358], ["O", 0.374, 0.7647, 0.8912]]}, "notes_on_the_results": {"known_limit": "Against 12 measured cases on GaN and SiC, ten of this method's conduction edges were within about 0.8 eV, as often high as low. MgO's was about 3 eV too low, and that of an oxide of Al and Ti 1.5 eV too high. So a change in the barrier for electrons between insulators was no better than predicting none. "}, "run_times": ["r²SCAN and HSE06 on the channel's crystal in our DFT code (8 atoms): 8 s on 16 vCPUs (Intel Xeon).", "melt, quench and vibrations of the glass with PET-MAD, 6 runs (97 atoms): 1,928 to 1,986 s each on 4 vCPUs (AMD EPYC).", "r²SCAN relaxation of the glass in our DFT code, 6 runs (97 atoms): 87 to 364 s each on 16 vCPUs (AMD EPYC, Intel Xeon).", "levels of the glass in our DFT code, once with HSE06 and twice with dielectric-dependent PBE0, 6 runs (97 atoms): 186 to 723 s each on 16 vCPUs (AMD EPYC, Intel Xeon).", "melt and quench of the insulator on the channel with PET-MAD, 10 runs (274 atoms): 1,029 to 2,319 s each on 16 vCPUs (AMD EPYC, Intel Xeon).", "r²SCAN relaxation of the stack in our DFT code, 10 runs (370 atoms): 165 to 379 s each on 16 vCPUs (AMD EPYC, Intel Xeon)."]}